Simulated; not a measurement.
{"formula": "Cu2Zn7", "space_group": "P-31m", "property": "electric field gradients and quadrupole couplings", "method": {"name": "r²SCAN", "program": "dft", "known_error": "In our tests on 74 crystals, 83 quadrupole couplings of various elements lay typically 10% from the measured ones, and within 25% four times in five, though small ones can be far off."}, "notes": ["The gradients are for atoms at rest. Vzz is the tensor's principal value of largest size. A coupling is the size of eQVzz/h, for the isotope's tabulated quadrupole moment Q (Stone, IAEA, INDC(NDS)-0833, 2021). A site's number counts its element's sites in the structure's order."], "caution": "Some of these results are doubtful; see the notes after them.", "values": {"sites": {"Cu": {"Vzz_1e21_V_per_m2": 0.95, "asymmetry": 0.0, "Vzz_axis": "along c", "isotope": "63Cu", "quadrupole_coupling_size_MHz": 5.03, "highest_NQR_line_MHz": 2.52}, "Zn1": {"Vzz_1e21_V_per_m2": 1.26, "asymmetry": 0.0, "isotope": "67Zn", "quadrupole_coupling_size_MHz": 3.73, "highest_NQR_line_MHz": 1.12}, "Zn2": {"Vzz_1e21_V_per_m2": -1.14, "asymmetry": 0.41, "isotope": "67Zn", "quadrupole_coupling_size_MHz": 3.36, "highest_NQR_line_MHz": 0.977}}}, "structure": {"cell": {"a": 4.626, "c": 6.446}, "sites": [["Cu", "2c", "1/3", "2/3", 0], ["Zn", "1a", 0, 0, 0], ["Zn", "6k", 0.3367, 0, 0.3276]], "relaxed_in": "r²SCAN", "starting_structure": "a calculated one from the Alexandria database"}, "ground_state": {"method": "r²SCAN", "program": "dft", "energy_above_hull_meV_per_atom": 59, "magnetic_order": "none"}, "notes_on_the_results": {"notes": ["By Löwdin's projections, Cu's d orbitals hold 9.82 electrons, and dxy + dx²−y² − (dxz + dyz)/2 − dz² is +0.01, with z along the axis of Vzz. These counts move charge from anions to cations, so they compare only between sites with like neighbours, and to about 0.03 electron. A positive imbalance makes Vzz more positive, but uneven p orbitals, which aren't counted, often outweigh it.", "At Zn1 and Zn2, a coarser mesh of k-points may change the gradient by up to a quarter, or by 0.04 × 10²¹ V/m² where it is small."]}, "run_times": {"this_property": ["r²SCAN single point with electric field gradients, 2 runs (9 atoms): 11 s (1,536 k-points) and 21 s (4,212 k-points) on 16 vCPUs (AMD EPYC).", "r²SCAN single point (9 atoms, 968 k-points): 34 s on 4 vCPUs (AMD EPYC).", "Together these used 11 vCPU-minutes."]}}